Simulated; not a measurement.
{"formula": "WRhPt4", "space_group": "Pmmm", "property": "magnetic moments under pressure", "method": {"name": "r²SCAN, from cells of slightly less and more volume with the shape and atoms relaxed, at 0 K", "program": "dft", "known_error": "In our tests of r²SCAN on three strongly magnetic metals, the net moment's fall with pressure was within 12% of the measured one in two of them, but three times too small in YFe₂, and in 29 crystals whose d ln m/d ln V was 1 or more, another meta-GGA found no magnetic order in half, and typically differed by a factor of two in the rest."}, "notes": ["The values leave out spin–orbit coupling.", "The remaining notes are on the crystal's structure and ground state.", "A non-collinear magnetic order, of which none was calculated, may be lower.", "The magnetic orders were compared without spin–orbit coupling, which is strong on Rh, and can change which is lowest.", "r²SCAN can give a metal moments that are too large, or that the real one lacks, and can choose the wrong order."], "caution": "The crystal's structure or ground state is in some doubt; see the notes after the results.", "values": {"log_moment_slope_with_log_volume": 3.0, "hydrostatic_bulk_modulus_GPa": 284}, "structure": {"cell": {"a": 2.765, "b": 3.952, "c": 8.256}, "sites": [["W", "1a", 0, 0, 0], ["Rh", "1h", 0.5, 0.5, 0.5], ["Pt", "2q", 0, 0, 0.3323], ["Pt", "2t", 0.5, 0.5, 0.1624]], "relaxed_in": "r²SCAN", "starting_structure": "a calculated one from the Alexandria database"}, "ground_state": {"method": "r²SCAN", "program": "dft", "energy_above_hull_meV_per_atom": 63, "magnetic_order": "ferromagnetic", "kind_of_order_is_decided_in_this_method": false}, "notes_on_the_results": {"notes": ["With 2% less and more volume (steps of 0.02 in ln V), and the shape and atoms relaxed, in the same magnetic order, the pressure changes by +5.97 and −5.37 GPa, which is a bulk modulus of 284 GPa. Each 1% of volume changes a by 0.35%, b by 0.31% and c by 0.35%.", "The integral of the spin density's size, which is 0.26 μB per atom, changes by −5.98% when squeezed and by +6.02% when stretched, so d ln m/d ln V is 3.00. The net moment changes by −0.074 and +0.073 μB per formula unit.", "The remaining notes are on the crystal's structure and ground state.", "The magnetic order is undecided, since the lowest states are too close to rank with confidence."]}, "run_times": {"this_property": ["r²SCAN relaxation in a fixed cell, 8 runs (6 atoms, 936 k-points, spin-polarised): from 12 s (3 steps) to 45 s (4 steps) on 16 vCPUs, summing to 3.3 min."]}}